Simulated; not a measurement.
{"formula": "Ba4PCl5", "space_group": "Immm", "property": "relaxed structure and formation energy", "method": {"name": "r²SCAN+rVV10", "program": "dft"}, "notes": ["A learned potential took the relaxation's first steps, and DFT finished it. No distortion of lower symmetry was looked for, except any that an order of spins or orbitals brings, so the crystal may be unstable against one.", "The hull is built from a list of measured and predicted phases of these elements, in the same method. Most of those were relaxed by a learned potential and then loosely by DFT, which in a few left the potential's cell as it was.", "A label such as Ba1 counts that element's sites, in the structure's order.", "The formation energy is relative to bcc Ba, black P (measured enthalpies usually start from red P or else from white P, which lies higher) and Cl₂ molecules.", "Our list of phases has no other structure of this formula, so none was compared.", "The gap of a halide in r²SCAN+rVV10 is typically 25 to 35% too narrow, by our tests."], "values": {"formation_energy_eV_per_atom": -2.564, "energy_above_hull_meV_per_atom": 53, "cohesive_energy_eV_per_atom": 4.47, "band_gap_eV": 1.79, "gap_is_direct": false, "least_direct_gap_eV": 1.88, "density_g_per_cm3": 3.57, "volume_Å3_per_atom": 35.26, "magnetic_order": "none", "dimensions_of_bonding": 3, "is_polar": false, "nearest_neighbours_Å": {"Ba–Cl": 3.07, "Ba–P": 3.18}, "neighbours": {"Ba1": "4 Cl (2 at 3.07 and 2 at 3.19 Å) and 2 P at 3.18 Å [BaCl₄P₂ octahedron, angles 84 to 97°]", "Ba2": "6 Cl (4 at 3.15 and 2 at 3.26 Å) and 1 P at 3.27 Å", "P": "6 Ba (4 at 3.18 and 2 at 3.27 Å)", "Cl1": "4 Ba at 3.19 Å", "Cl2": "4 Ba (1 at 3.07, 2 at 3.15 and 1 at 3.26 Å)"}, "lowest_mixture_of_other_formulas": [{"formula": "BaCl2", "space_group": "Pnma", "share_of_atoms": 0.6, "formation_energy_eV_per_atom": -3.03, "structure_is_from": "the Materials Project"}, {"formula": "Ba2PCl", "space_group": "R-3m", "share_of_atoms": 0.4, "formation_energy_eV_per_atom": -1.997, "structure_is_from": "the Materials Project"}], "energy_above_that_mixture_meV_per_atom": 53}, "structure": {"cell": {"a": 4.746, "b": 8.487, "c": 17.508}, "sites": [["Ba", "4g", 0, 0.2512, 0], ["Ba", "4i", 0, 0, 0.3131], ["P", "2c", 0.5, 0.5, 0], ["Cl", "2b", 0, 0.5, 0.5], ["Cl", "8l", 0, 0.258, 0.1753]], "relaxed_in": "r²SCAN+rVV10", "before_relaxation": {"source": "a calculated one from the Alexandria database", "space_group": "Immm", "cell": {"a": 4.802, "b": 8.679, "c": 17.789}, "sites": [["Ba", "4g", 0, 0.2544, 0], ["Ba", "4i", 0, 0, 0.3148], ["P", "2c", 0.5, 0.5, 0], ["Cl", "2b", 0, 0.5, 0.5], ["Cl", "8l", 0, 0.2625, 0.1748]]}}, "notes_on_the_results": {"notes": ["Through its 2 P and 4 Cl, Ba1 shares edges with 8 Ba, and corners with 6 Ba (Ba–Cl/P–Ba 137 to 180°). Through its 1 P and 6 Cl, Ba2 shares edges with 10 Ba, and corners with 3 Ba.", "No moments survive from a start with parallel spins.", "The band gap is indirect, from the zone-boundary point k = (0.5, 0, 0.5) to Γ. The least direct gap lies at Γ. Here k is in the reciprocal axes of the conventional cell."], "on_the_method": {"known_error": "On compounds with a large volume per atom in our tests, it missed measured formation enthalpies by 0.06 eV per atom and volumes by 1.7% on average. Its competing phases and elements may have used any of our builds. Put on one zero, their energies agreed within 0.13 meV per atom in nine of ten, but about one magnetic run in fifty ended in another state."}}, "run_times": {"relaxation_and_ground_state": ["The learned potential PET-MAD, first guess at the structure, which DFT may not use (10 atoms): 12 s on 4 vCPUs (AMD EPYC).", "r²SCAN+rVV10 single point (10 atoms, 24 k-points, spin-polarised): 14 s on 4 vCPUs (Intel Xeon).", "r²SCAN+rVV10 relaxation (10 atoms, 24 k-points, 6 steps): 14 s on 4 vCPUs (Intel Xeon).", "r²SCAN+rVV10 relaxation (10 atoms, 135 k-points, 2 steps): 7 s on 16 vCPUs (Intel Xeon).", "r²SCAN+rVV10 single point with band energies (10 atoms, 24 k-points, bands at 45 k-points): 9 s on 16 vCPUs (Intel Xeon).", "r²SCAN+rVV10 single point with band energies (10 atoms, 24 k-points, bands at 26 k-points): 9 s on 4 vCPUs (Intel Xeon).", "Together these used 7.5 vCPU-minutes."]}}